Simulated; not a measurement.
{"formula": "Rb7Cu3O8", "space_group": "P1", "property": "refractive index and optical absorption", "method": {"name": "r²SCAN by independent particles, moved to HSE06's gap, without excitons, local fields, phonons or spin–orbit coupling", "program": "dft"}, "notes": ["The onsets share the error of HSE06's gap. In our one test on a compound with trivalent Cu, Ag or Au, the mixed-valent AgO, HSE06's gap was a few tenths of an eV narrower than the measured one, though it often overstates other metals' gaps between d levels.", "The remaining notes are on the crystal's structure and ground state.", "In our tests on oxides and fluorides of Cu or Ag that is beyond divalent, the gap in r²SCAN was typically 45 to 65% narrower than HSE06's, which may itself be too wide."], "caution": "Some of these results are doubtful; see the notes after them.", "values": {"refractive_index_at_long_wavelengths": 1.92, "electronic_permittivity": 3.68, "refractive_index_at_589_nm": 2.07, "refractive_index_at_589_nm_by_polarisation": {"at 43° from a": 1.7, "at 28° from b": 2.03, "at 48° from a": 2.41}, "birefringence_at_long_wavelengths": 0.461, "birefringence_at_589_nm": 0.71, "abbe_number": null, "onset_of_direct_absorption_at_1_per_μm_eV": 2.67, "onset_above_band_gap_eV": 0.05, "onset_of_direct_absorption_at_10_per_μm_eV": 2.71, "direct_absorption_at_589_nm_per_μm": 0, "efficiency_of_an_ideal_solar_cell_0.5_μm_thick_by_direct_absorption_percent": 9.0}, "structure": {"cell": {"a": 6.325, "b": 6.951, "c": 8.694, "alpha": 71.08, "beta": 76.36, "gamma": 83.79}, "sites": [["Rb", "1a", 0, 0, 0], ["Rb", "1a", 0.0068, 0.0351, 0.5705], ["Rb", "1a", 0.3293, 0.5094, 0.0625], ["Rb", "1a", 0.522, 0.8214, 0.2247], ["Rb", "1a", 0.5314, 0.7552, 0.6375], ["Rb", "1a", 0.6608, 0.25, 0.3218], ["Rb", "1a", 0.8855, 0.5433, 0.8954], ["Cu", "1a", 0.0173, 0.6335, 0.3788], ["Cu", "1a", 0.2644, 0.3937, 0.6048], ["Cu", "1a", 0.5053, 0.1536, 0.8369], ["O", "1a", 0.1303, 0.6473, 0.5581], ["O", "1a", 0.2128, 0.405, 0.4034], ["O", "1a", 0.3153, 0.3856, 0.8049], ["O", "1a", 0.3962, 0.1382, 0.6557], ["O", "1a", 0.6067, 0.2105, 0.9962], ["O", "1a", 0.6463, 0.9059, 0.8688], ["O", "1a", 0.8679, 0.8746, 0.3567], ["O", "1a", 0.9176, 0.5866, 0.2146]], "relaxed_in": "r²SCAN", "starting_structure": "a guess, made by putting other elements into another crystal's structure, and relaxing or resizing it with learned potentials"}, "ground_state": {"method": "r²SCAN", "program": "dft", "energy_above_hull_meV_per_atom": 8, "magnetic_order": "none"}, "notes_on_the_results": {"notes": ["The shift to HSE06's gap, of 1.27 eV, is probably set by d or f levels. It would then be false for the other transitions, and this spectrum far from the real one.", "Every transition is moved up by 1.27 eV, which makes the least direct gap 2.67 eV, as in HSE06. The band gap in HSE06 is 2.62 eV, and without phonons nothing is absorbed between the two.", "The transition across r²SCAN's least direct gap, at Γ, is forbidden or nearly so: its Kane energy 2|p|²/m is under 0.01 eV. The first transition at that point whose mean Kane energy is 1 eV or more lies 1.78 eV higher. But absorption is strong just above that gap, so the transition across the least direct gap doesn't describe the edge.", "Some polarisation reaches 1 per μm at 2.67 eV, and at 2.86 eV all of them do, a spread of 0.19 eV. The first polarisation lies at 47° from c and the last at 43° from a, 88° apart.", "Up to 10 eV, the mean ε₂, smoothed by 0.1 eV, has 6 peaks, of which the lowest in energy and the most prominent are 2.8 at 2.9 eV, 7.7 at 4.6 eV, 2.7 at 5.3 eV and 2.4 at 7.1 eV.", "The mean index rises by 0.2602 from 656 to 486 nm, for an Abbe number of 4.1, which doesn't count, since the crystal absorbs at or near those wavelengths.", "Sunlight (AM1.5G) offers 4.8 mA/cm² above the band gap of 2.62 eV, of which a film 500 nm thick on a mirror, with no reflection at its front, absorbs 4.2 by direct transitions. With only the radiative loss of a perfect absorber with that gap, a film's efficiency would be 9.0%.", "If this gap lies between the filled and the empty d levels of Cu, HSE06 may overstate it, since in pyrite it sets such levels over 1 eV farther apart than GW does (Zhang and Jiang, 2021, Front. Chem. 9, 747972). The onsets would then be too high, and the index too low.", "In hindsight, the test on AgO probably shows no error of HSE06's."], "on_the_method": {"known_error": "In our test on pyrite, in which so large a shift was set by d levels, this method put the edge of absorption over 1 eV too high."}}, "run_times": {"this_property": ["HSE06 single point with band energies (18 atoms, 48 k-points, bands at 4 k-points): 81 s on 32 vCPUs (Intel Xeon).", "r²SCAN single point with independent-particle optics (18 atoms, 48 k-points, 153 bands, k·p interpolation between the k-points): 57 s on 16 vCPUs (Intel Xeon).", "r²SCAN single point with independent-particle optics (18 atoms, 48 k-points, 1 k-point for the optics, 26 empty bands): 28 s on 16 vCPUs (Intel Xeon).", "Together these used 66 vCPU-minutes."]}}